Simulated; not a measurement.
{"formula": "Tl3In3USe8", "space_group": "R-3m", "property": "altermagnetism and spin splitting", "method": {"name": "r²SCAN+rVV10", "program": "dft", "known_error": "Its classing of a given order agreed with a second analysis for all 137 antiferromagnets in our tests, so it is as sure as the calculated order and structure."}, "notes": ["These values belong to the calculated collinear order, which may well not be the real one, and another order would have others.", "The values leave out spin–orbit coupling.", "The remaining notes are on the crystal's structure and ground state.", "A partly filled 5f shell has several states in r²SCAN, and a calculation can end in one that is up to 0.1 eV per atom above the lowest, with another gap and another ranking of the magnetic orders.", "The moments on uranium are the spins alone, without the orbital moment, which opposes the spin and is usually as large or larger. The real moments on uranium, and their order, may be quite different, or they may vanish.", "r²SCAN puts the filled 5f levels of uranium too high and the empty ones too low, so the real gap may be much wider than r²SCAN's.", "With spin–orbit coupling a gap in r²SCAN+rVV10 is usually too narrow, so it needn't be nearer the real one than the gap without.", "r²SCAN+rVV10 can choose the wrong magnetic order, or give one to a crystal that really has none."], "caution": "The crystal's structure or ground state is in some doubt; see the notes after the results.", "values": {"is_altermagnet": false, "largest_spin_moment_within_a_sphere_μB": 1.99}, "structure": {"cell": {"a": 8.012, "c": 23.085}, "sites": [["Tl", "9d", 0.5, 0, 0.5], ["In", "9e", 0.5, 0, 0], ["U", "3a", 0, 0, 0], ["Se", "6c", 0, 0, 0.2686], ["Se", "18h", 0.1708, 0.8292, 0.0695]], "relaxed_in": "r²SCAN+rVV10", "starting_structure": "a calculated one from the Alexandria database"}, "ground_state": {"method": "r²SCAN+rVV10", "program": "dft", "energy_above_hull_meV_per_atom": 48, "magnetic_order": "antiferromagnetic", "kind_of_order_is_decided_in_this_method": false}, "notes_on_the_results": {"notes": ["In the calculated order, spins are opposed in 2/3 of the U–U pairs at 8.01 Å and in 1/3 at 8.98 Å. The real crystal's pattern can be another.", "It isn't an altermagnet, since a translation takes one spin's atoms to the other's, which makes the two spins' bands the same at every k-point. None of the orders that were searched is one.", "The remaining notes are on the crystal's structure and ground state.", "The magnetic order is undecided, since the orders that were compared may have ended in different structures or states.", "In its magnetic order, a distortion strains the crystal by up to 0.3% and shifts atoms by up to 0.02 Å, which is averaged out in the structure that is given."]}}